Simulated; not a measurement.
{"formula": "CaY2Se4", "space_group": "Pnma", "property": "electric field gradients and quadrupole couplings", "method": {"name": "r²SCAN+rVV10", "program": "dft", "known_error": "In our tests on 74 crystals, 83 quadrupole couplings of various elements lay typically 10% from the measured ones, and within 25% four times in five, though small ones can be far off."}, "notes": ["The gradients are for atoms at rest. Vzz is the tensor's principal value of largest size. A coupling is the size of eQVzz/h, for the isotope's tabulated quadrupole moment Q (Stone, IAEA, INDC(NDS)-0833, 2021). A site's number counts its element's sites in the structure's order.", "The remaining notes are on the crystal's structure and ground state.", "The gap in r²SCAN+rVV10 is typically 20 to 30% too narrow, by our tests."], "caution": "Some of these results are doubtful; see the notes after them.", "values": {"sites": {"Ca": {"Vzz_1e21_V_per_m2": -0.7, "asymmetry": 0.89, "Vzz_axis": "along b", "isotope": "43Ca", "quadrupole_coupling_size_MHz": 0.69, "highest_NQR_line_MHz": 0.135}, "Y1": {"Vzz_1e21_V_per_m2": 1.35, "asymmetry": 0.48}, "Y2": {"Vzz_1e21_V_per_m2": 2.39, "asymmetry": 0.3}, "Se1": {"Vzz_1e21_V_per_m2": -2.94, "asymmetry": 0.41}, "Se2": {"Vzz_1e21_V_per_m2": -3.41, "asymmetry": 0.09}, "Se3": {"Vzz_1e21_V_per_m2": -1.87, "asymmetry": 0.98}, "Se4": {"Vzz_1e21_V_per_m2": -3.77, "asymmetry": 0.41}}}, "structure": {"cell": {"a": 13.46, "b": 4.038, "c": 13.689}, "sites": [["Ca", "4c", 0.13, 0.25, 0.0837], ["Y", "4c", 0.3525, 0.25, 0.2993], ["Y", "4c", 0.3924, 0.25, 0.9187], ["Se", "4c", 0.029, 0.25, 0.8844], ["Se", "4c", 0.2436, 0.25, 0.4779], ["Se", "4c", 0.2844, 0.25, 0.7374], ["Se", "4c", 0.4652, 0.25, 0.1195]], "relaxed_in": "r²SCAN+rVV10", "starting_structure": "a guess, made by putting other elements into another crystal's structure, and relaxing or resizing it with learned potentials"}, "ground_state": {"method": "r²SCAN+rVV10", "program": "dft", "energy_above_hull_meV_per_atom": 0, "magnetic_order": "none"}, "notes_on_the_results": {"notes": ["Where the asymmetry is near 1, Vzz's sign and axis say little.", "The remaining notes are on the crystal's structure and ground state.", "Only estimates put some other structures of this formula higher, so one may still be lower. They rest partly on stored DFT results in the DFT code's r²SCAN, shifted by a fit to the scale of the DFT code's r²SCAN+rVV10, and partly on a structure that a learned potential relaxed, and DFT didn't."]}, "run_times": {"this_property": ["r²SCAN+rVV10 single point with electric field gradients (28 atoms, 48 k-points): 36 s on 16 vCPUs (Intel Xeon)."]}}